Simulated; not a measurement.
{"formula": "Mg4Ta2O9", "space_group": "P-3c1", "property": "the electronic and static permittivities, Born charges and optical vibrations at Γ", "method": {"name": "a repeat of the dielectric response, starting from the crystal as relaxed in r²SCAN", "program": "VASP 6.6.1", "run_in": "r²SCAN", "the_first_calculation_was_run_in": "r²SCAN", "as_run": ["VASP calculated the response to a field from finite fields, and the vibrations at Γ from displacements in r²SCAN, for the crystal as our DFT code relaxed it."], "by_quantity": ["birefringence: r²SCAN, of the electrons alone, at long wavelengths; in size", "refractive index: r²SCAN, of the electrons alone, at long wavelengths"], "the_first_calculation_in_general": "Perturbation theory gives the electronic permittivity and, except in most magnets, the Born charges. Where it can't take the ground state's functional, another stands in. Harmonic vibrations give the ions' part. Against measurements, r²SCAN's electronic permittivity was typically 5% off (HSE06's 2%), at worst 31% high or 66% low, and the top frequency 3%. Across 120 crystals, r²SCAN's static permittivity was typically 4% off below 20, and 21% above. Our DFT code gives the electrons' response and force constants. A repeat uses VASP. Our own scripts take slopes where runs give only forces or Berry phases, impose symmetry and sum rules, find the modes, and apply Gonze and Lee's formulas.", "caveats": ["VASP's response to a field is on a fixed k-mesh, and unlike our DFT code's has no test of its own error."]}, "notes": ["VASP calculated the response to a field from finite fields, and the vibrations at Γ from displacements in r²SCAN, for the crystal as our DFT code relaxed it.", "VASP's response to a field is on a fixed k-mesh, and unlike our DFT code's has no test of its own error. We set its finite fields up to 2.5 times as strong as those from which VASP warns of tunnelling."], "values": {"electronic_permittivity": 3.54, "static_permittivity": 11.7, "refractive_index": 1.882, "birefringence": 0.017, "lowest_optical_vibration_at_Γ_in_cm⁻¹": 77, "highest_vibration_at_Γ_without_the_longitudinal_shift_in_cm⁻¹": 827, "highest_vibration_at_Γ_with_the_longitudinal_shift_in_cm⁻¹": 827}, "structure": {"cell": {"a": 5.155, "c": 14.029}, "sites": [["Mg", "4d", "1/3", "2/3", 0.0162], ["Mg", "4d", "1/3", "2/3", 0.3094], ["Ta", "4c", 0, 0, 0.1427], ["O", "6f", 0.2885, 0, 0.25], ["O", "12g", 0.0287, 0.3467, 0.9153]], "relaxed_in": "r²SCAN", "starting_structure": "a measured one from the Crystallography Open Database"}, "notes_on_the_results": {"notes": ["Electronic permittivity ε∞, with the ions held: 3.56 in the plane of a and b and 3.50 along c, with a mean of 3.54. Well below the gap and above the vibrations, the mean gives a refractive index of 1.882, and the birefringence is 0.017, with the lower index for a field along c.", "Born charges in e, as means over directions: Mg1 +2.46, Mg2 +2.07 (principal values +1.56, +2.33 and +2.33), Ta +5.11, O1 −2.12 (principal values −2.64, −2.35 and −1.36), O2 −2.15 (principal values −3.53, −1.61 and −1.32).", "Static permittivity, with the ions free and the cell held: 11.1 in the plane of a and b and 12.8 along c, with a mean of 11.7. Of the 8.14 that the ions add to the mean, 1.70 comes from the vibration at 293 cm⁻¹ (kinetic energy 76% O and 18% Mg), 1.08 from that at 302 cm⁻¹ (57% O and 43% Mg) and 0.77 from that at 385 cm⁻¹ (84% O and 16% Mg). The polar vibrations' mean frequency, weighted by what each adds and taken over inverse squares, is 346 cm⁻¹. That leaves out those under 196 cm⁻¹, which together add only 0.09.", "Optical vibrations at Γ, without the longitudinal shift, run from 77 to 827 cm⁻¹, and number 87. The lowest one's kinetic energy is 71% Ta, 16% O and 13% Mg, and the highest one's 97% O. With the field that a long polar wave brings, the polar vibrations reach 817 cm⁻¹ at most, so the highest frequency is still the 827 of one that isn't polar."]}, "run_times": {"this_calculation": ["VASP, r²SCAN finite-field permittivity and Born charges with their ground state (30 atoms, 32 k-points): 2.1 h on 16 vCPUs (AMD EPYC).", "VASP, r²SCAN forces in one displaced cell for Γ phonons, 15 runs (30 atoms, 36 k-points): 2.6 to 5.3 min each on 16 vCPUs, summing to 53 min.", "Together these used 48 vCPU-hours."]}}